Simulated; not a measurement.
{"formula": "CsIn2Br4", "space_group": "C2", "property": "orbital make-up of the electronic states", "method": {"name": "r²SCAN+rVV10, with Löwdin's projections of the states", "program": "our DFT code", "known_error": "In our tests on 61 crystals, our DFT code and VASP agreed within 0.05 eV on a centre and 1 point on a share nine times in ten, but another choice of orbitals often changes a share by 10 to 60% of itself, and typically moves a centre by 0.1 eV, or by 0.3 for an early metal's d and 0.7 for a metal's p."}, "notes": ["Our DFT code projects the states on free atoms' orbitals, made orthogonal by Löwdin's method, and our own script averages over energy, so counts and shares are approximate.", "A shell's centre is the mean energy of the middle 80% of its filled states, over all its element's atoms, and its marks are the means around their 10% and 90% points. Its count includes its share of the bonds, so a formally empty shell has one too.", "Energies are from the valence-band top, and states are counted down to −17 eV. A shell may have gaps between its marks, so its centre is a mean and needn't be a level. Weight in a distant band can pull a mark far out, and the centre too.", "The shares of the highest filled and the lowest empty state are means over any states that are degenerate with them. Those within 0.3 eV can differ, since a flatter band nearby can outweigh that state.", "The rest of the states lies in shells that aren't named, such as most elements' outer s, or in no orbital, as between the atoms. Most metals' empty p shells aren't projected on, so their neighbours' counts and shares take in part of that weight.", "The empty d shell of Cs isn't projected on, so the other atoms' shares take in part of that weight.", "These states are calculated without spin–orbit coupling, which would split Br 4p, Cs 5p and In 5p.", "The remaining notes are on the crystal's structure and ground state.", "The gap of a halide in r²SCAN+rVV10 is typically 25 to 35% too narrow, by our tests."], "values": {"filled_shells": {"Cs 5p": {"electrons_per_atom": 6.0, "centre_eV": -8.14, "lower_mark_eV": -8.2, "upper_mark_eV": -7.9}, "In 5s": {"electrons_per_atom": 1.6, "centre_eV": -3.38, "lower_mark_eV": -6.7, "upper_mark_eV": -0.4}, "In 5p": {"electrons_per_atom": 1.1, "centre_eV": null, "lower_mark_eV": null, "upper_mark_eV": -1.5}, "Br 4p": {"electrons_per_atom": 5.4, "centre_eV": -2.63, "lower_mark_eV": -4.4, "upper_mark_eV": -1.6}}, "shares_within_0.3_eV_of_the_valence_band_top_percent": {"In 5s": 54, "Br 4p": 37, "In 5p": 7, "the rest": 2}, "shares_within_0.3_eV_of_the_conduction_band_bottom_percent": {"In 5s": 46, "Br 4p": 38, "In 5p": 4, "the rest": 11}, "shares_of_the_highest_filled_state_percent": {"In 5s": 55, "Br 4p": 38, "In 5p": 6, "the rest": 1}, "shares_of_the_lowest_empty_state_percent": {"In 5s": 45, "Br 4p": 36, "In 5p": 4, "the rest": 15}}, "structure": {"cell": {"a": 13.225, "b": 10.837, "c": 9.232, "beta": 129.35}, "sites": [["Cs", "4c", 0.2247, 0, 0.1336], ["In", "2a", 0, 0.5049, 0], ["In", "2b", 0, 0.1136, 0.5], ["In", "4c", 0.2181, 0.2579, 0.4575], ["Br", "4c", 0.057, 0.9239, 0.3347], ["Br", "4c", 0.0658, 0.5099, 0.3483], ["Br", "4c", 0.1744, 0.3285, 0.0944], ["Br", "4c", 0.1854, 0.6708, 0.1149]], "relaxed_in": "r²SCAN+rVV10", "starting_structure": "a calculated one from the Alexandria database"}, "ground_state": {"method": "r²SCAN+rVV10", "program": "our DFT code", "energy_above_hull_meV_per_atom": 72, "magnetic_order": "none"}, "notes_on_the_results": {"notes": ["Part of In 5p lies far down, among the s bands, which pull its lower mark down to −15.0 eV, and can pull its centre too, which comes out at −5.33 eV, so neither is given as a value.", "The highest energy at which Cs 5p holds most of the states is −8.02 eV, and the next band begins 1.70 eV above that.", "The remaining notes are on the crystal's structure and ground state.", "The crystal's relaxation began in space group P1 with 14 atoms in the primitive cell, and ended within 0.03 Å of the higher symmetry of space group C2."]}, "run_times": {"this_property": ["Our DFT code, r²SCAN+rVV10 single point with density of states (14 atoms, 4×4×4 k-mesh, 8×8×8 k-mesh for the density of states): 4.5 min on 16 vCPUs (Intel Xeon)."]}}